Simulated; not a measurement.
{"material": "amorphous SiO₂/largely crystalline HfO₂ with an oxide layer of 50% Ce and 50% Cs, at 3.6×10¹⁴ cations/cm²", "family": "thinner and thicker dipole layers between amorphous silica and largely crystalline hafnia", "design": {"dopant": "Ce", "codopant": "Cs", "share": 50, "cations": 4}, "added_cations_1e14_per_cm2": {"Ce": 1.81, "Cs": 1.81}, "method": "Learned potentials made this structure. NEP89 quenched the two films, and PET-MAD relaxed them, and then, with every mass set to 25 u, melted the middle of the stack at 5000 K, held it at 3200 K for 4.5 ps, cooled it to 1400 K in 9 ps and then to 100 K, and relaxed it. r²SCAN at 500 eV (PAW, Γ point, dipole correction) then relaxed it for up to 12 steps, towards 0.12 eV/Å. Atoms tagged 0 stayed where the potentials put them, and those tagged 2 moved as one body. The undoped stacks' and crystalline oxides' values were calculated beforehand in the DFT code, with the same PAW files. A threshold shift is the vacuum step of a blank, which is the same stack with a layer of HfO₂, less this stack's. The blank's layer has as many cations as this one. What HSE06 adds to the blank is taken from a blank with eight. No cell was tested for whether bonds still join the silica to the hafnia.", "check_against_measurements": "At this dose the method failed its check. With La, Al and Y, mean shifts from the blank were 0.165 V off, where predicting no shift gives 0.166, though the three came out in the measured order. From the stack with no layer, which wasn't the check's zero, they were 0.05 V off. The measured values were interpolated or scaled from other doses, and the other elements and quantities are unchecked at this one. No measured shift was compared for Ce. No measured shift was compared for Cs.", "limits": "There is no silicon channel, gate metal or fixed charge, and the layer was put at the interface by hand. The potentials have no explicit long-range electrostatics. PET-MAD's energies favour large dipoles more than r²SCAN's do, so it probably exaggerates differences between layers. The slab's free faces can set its gap. The melt's height is fixed by an assumed volume for each oxide, which the added thickness mostly repeats.", "note": "This is one small glass. Its step scatters from glass to glass by 0.6 to 1.2 V, depending on the layer, so only the mean of many is a prediction. A state's shares are as the DFT code divides it among the atoms, and another division would give other shares.", "zero_of_the_shifts": "The blank only adds HfO₂ to HfO₂, which should shift nothing, yet its vacuum step lies 0.21 ± 0.05 V from that of the stack with no layer, for an unknown cause. So the zero of these shifts is unsure by about that much, and those from the blank were mostly more negative than the measured ones.", "threshold_shift_of_all_cells_V": {"mean": -0.886, "standard_error": 0.075, "cells": 119, "mean_from_the_stack_with_no_layer": -0.658}, "r2SCAN": {"vacuum_step_hafnia_less_silica_eV": 0.378, "slab_gap_eV": 1.86, "highest_filled_state_shares": {"O": 0.95, "Si": 0.0, "Hf": 0.05, "Ce": 0.0, "Cs": 0.0}, "lowest_empty_state_shares": {"O": 0.04, "Si": 0.0, "Hf": 0.0, "Ce": 0.96, "Cs": 0.0}, "threshold_shift_V": -1.753, "largest_force_left_eV_per_angstrom": 0.094, "dopants": {"Ce": {"effective_coordination_number": 4.12, "oxygen_bond_angstrom": 2.135, "share_of_its_oxygens_on_Si": 0.25, "share_of_its_oxygens_on_Hf": 0.62}, "Cs": {"effective_coordination_number": 5.84, "oxygen_bond_angstrom": 3.095, "share_of_its_oxygens_on_Si": 0.43, "share_of_its_oxygens_on_Hf": 0.57}}, "Si_O_Si_bridges": 47, "oxygens_on_one_Si": 2, "O_O_bonds": 0}, "structure_from_the_learned_potentials": {"cell_angstrom": [10.5, 10.5, 28.0], "elements": "O O O O Si O O Si O O O Si O O Si O O Si O O O O O O O O O O Si O Si O Si O O Si O Si O O O O Si O Si O O Si O O Si Si Si O O Si O O O O O Si Si O Si Si O Si Si Si O O O O O O O O O O Hf Hf Hf Hf Hf O Hf O O Hf Hf O O O O O O O O Hf O O O Hf Hf O Hf O O Hf Hf O Hf O O Hf O O O O O O Hf O O Hf Hf Hf O O Hf Hf Hf O Hf O O O O O O O O O Ce O O Cs Cs O O O Ce", "tags": "010000101011000010001100101101100111011101101010101010001111111000110110212121212221211122121222221122121221111222212111122112112111222211111221111111111", "positions_angstrom": [[1.927, 1.31, 7.554], [8.469, 8.672, 12.522], [3.949, 4.829, 5.783], [0.362, 1.265, 5.434], [1.901, 1.433, 5.922], [4.692, 8.739, 5.299], [7.595, 6.055, 12.135], [2.369, 4.428, 5.913], [1.529, 1.299, 12.299], [0.579, 6.617, 7.357], [10.431, 6.684, 11.599], [6.188, 5.426, 11.566], [9.398, 4.539, 7.134], [5.057, 4.369, 7.984], [8.849, 8.543, 5.979], [2.846, 0.21, 5.407], [1.031, 9.158, 11.893], [0.757, 1.27, 8.671], [10.086, 7.746, 5.258], [2.122, 8.178, 5.778], [9.603, 0.435, 11.658], [9.103, 4.391, 10.957], [7.41, 8.107, 5.346], [7.438, 3.297, 8.36], [5.732, 4.0, 12.273], [5.612, 6.641, 6.593], [4.73, 7.888, 9.414], [2.565, 7.351, 10.96], [5.364, 5.053, 6.553], [0.861, 3.833, 11.867], [4.824, 2.818, 11.528], [6.166, 9.104, 7.417], [8.04, 3.655, 6.882], [5.358, 2.764, 10.0], [0.429, 5.127, 9.462], [9.236, 8.109, 9.116], [9.86, 1.13, 7.866], [0.711, 0.195, 11.447], [4.885, 1.262, 12.005], [0.388, 2.604, 9.573], [2.357, 2.89, 5.36], [8.516, 9.344, 9.873], [8.973, 6.018, 11.162], [6.804, 4.389, 6.072], [1.965, 2.863, 12.583], [1.598, 4.3, 7.369], [4.57, 9.109, 11.715], [5.981, 8.136, 6.11], [6.961, 0.022, 11.562], [1.528, 5.65, 5.158], [5.396, 10.44, 11.194], [9.491, 1.085, 6.279], [6.104, 3.855, 9.083], [8.904, 10.156, 5.827], [3.611, 9.394, 7.605], [0.962, 7.053, 5.84], [3.296, 3.224, 11.708], [0.325, 8.152, 9.529], [8.61, 6.749, 9.754], [1.123, 0.238, 9.856], [6.436, 5.129, 10.01], [8.413, 9.816, 11.426], [4.165, 7.713, 10.923], [8.875, 8.168, 7.553], [4.966, 9.235, 8.496], [0.256, 5.11, 7.872], [4.97, 6.511, 11.703], [0.082, 3.896, 10.469], [3.306, 9.262, 6.006], [0.972, 7.798, 10.983], [5.203, 10.434, 9.57], [8.444, 2.309, 6.059], [2.542, 6.476, 22.779], [2.601, 2.59, 18.97], [2.538, 1.227, 22.782], [4.155, 8.165, 17.12], [6.039, 8.916, 22.838], [9.775, 6.337, 14.049], [4.287, 1.267, 20.828], [4.48, 5.385, 17.229], [9.54, 5.105, 21.308], [4.29, 2.52, 22.412], [0.791, 7.769, 22.41], [9.233, 4.015, 17.331], [7.788, 7.769, 22.41], [7.536, 2.753, 17.112], [0.769, 6.612, 18.229], [9.42, 2.602, 18.828], [7.789, 1.269, 20.827], [0.79, 2.519, 22.411], [0.76, 1.703, 18.735], [2.54, 8.917, 22.842], [7.774, 10.42, 17.243], [0.791, 3.99, 21.022], [0.786, 1.268, 20.826], [2.54, 3.668, 22.84], [9.538, 6.473, 22.78], [7.787, 6.519, 20.825], [9.348, 7.894, 18.423], [2.557, 9.37, 17.638], [6.038, 6.476, 22.78], [9.54, 3.665, 22.833], [2.484, 7.816, 18.929], [2.542, 10.355, 21.313], [9.766, 9.556, 17.327], [6.039, 1.227, 22.782], [6.04, 5.106, 21.309], [1.962, 5.707, 16.54], [9.538, 5.337, 19.142], [7.846, 6.599, 18.752], [4.316, 1.449, 18.709], [7.789, 9.242, 21.022], [6.04, 10.356, 21.312], [9.54, 8.913, 22.833], [6.04, 3.667, 22.837], [7.73, 1.37, 18.707], [4.288, 6.517, 20.823], [10.044, 5.836, 16.742], [6.208, 7.834, 18.562], [2.618, 0.084, 19.217], [6.026, 5.365, 19.258], [4.289, 3.99, 21.022], [4.289, 7.768, 22.41], [9.565, 0.142, 19.149], [0.906, 0.34, 17.246], [7.79, 2.52, 22.41], [5.92, 9.352, 17.249], [5.998, 4.024, 17.698], [4.29, 9.24, 21.023], [2.529, 5.329, 19.102], [2.754, 4.091, 17.527], [4.286, 6.78, 18.667], [9.541, 10.355, 21.31], [0.794, 9.242, 21.023], [2.54, 5.105, 21.31], [7.789, 3.992, 21.021], [4.27, 0.129, 17.123], [9.345, 9.252, 15.394], [6.016, 2.602, 19.125], [6.535, 8.479, 15.54], [0.826, 3.371, 17.326], [9.54, 1.223, 22.783], [0.789, 6.516, 20.825], [9.5, 3.615, 15.352], [0.52, 4.901, 14.946], [7.536, 5.347, 17.19], [0.929, 8.295, 17.026], [7.764, 1.456, 14.42], [3.951, 6.957, 14.583], [2.05, 3.339, 14.092], [5.991, 0.065, 19.129], [4.377, 2.87, 17.131], [8.33, 7.722, 14.517]]}, "structure_after_r2SCAN": {"cell_angstrom": [10.5, 10.5, 28.0], "elements": "O O O O Si O O Si O O O Si O O Si O O Si O O O O O O O O O O Si O Si O Si O O Si O Si O O O O Si O Si O O Si O O Si Si Si O O Si O O O O O Si Si O Si Si O Si Si Si O O O O O O O O O O Hf Hf Hf Hf Hf O Hf O O Hf Hf O O O O O O O O Hf O O O Hf Hf O Hf O O Hf Hf O Hf O O Hf O O O O O O Hf O O Hf Hf Hf O O Hf Hf Hf O Hf O O O O O O O O O Ce O O Cs Cs O O O Ce", "tags": "010000101011000010001100101101100111011101101010101010001111111000110110212121212221211122121222221122121221111222212111122112112111222211111221111111111", "positions_angstrom": [[1.927, 1.31, 7.554], [8.501, 8.663, 12.558], [3.949, 4.829, 5.783], [0.362, 1.265, 5.434], [1.901, 1.433, 5.922], [4.692, 8.739, 5.299], [7.573, 6.027, 12.103], [2.369, 4.428, 5.913], [1.533, 1.253, 12.243], [0.579, 6.617, 7.357], [10.371, 6.669, 11.664], [6.143, 5.427, 11.547], [9.398, 4.539, 7.134], [5.057, 4.369, 7.984], [8.849, 8.543, 5.979], [2.846, 0.21, 5.407], [0.98, 9.14, 11.886], [0.757, 1.27, 8.671], [10.086, 7.746, 5.258], [2.122, 8.178, 5.778], [9.574, 0.422, 11.61], [9.096, 4.355, 10.921], [7.41, 8.107, 5.346], [7.438, 3.297, 8.36], [5.687, 4.004, 12.251], [5.612, 6.641, 6.593], [4.706, 7.894, 9.42], [2.531, 7.341, 10.956], [5.364, 5.053, 6.553], [0.848, 3.778, 11.865], [4.81, 2.802, 11.499], [6.166, 9.104, 7.417], [8.04, 3.655, 6.882], [5.376, 2.743, 9.985], [0.438, 5.124, 9.463], [9.21, 8.082, 9.126], [9.86, 1.13, 7.866], [0.678, 0.168, 11.418], [4.864, 1.258, 11.986], [0.409, 2.609, 9.548], [2.357, 2.89, 5.36], [8.47, 9.295, 9.884], [8.953, 5.972, 11.144], [6.804, 4.389, 6.072], [1.978, 2.807, 12.532], [1.598, 4.3, 7.369], [4.523, 9.12, 11.7], [5.981, 8.136, 6.11], [6.935, -0.025, 11.58], [1.528, 5.65, 5.158], [5.377, 10.43, 11.193], [9.491, 1.085, 6.279], [6.103, 3.847, 9.08], [8.904, 10.156, 5.827], [3.611, 9.394, 7.605], [0.962, 7.053, 5.84], [3.275, 3.208, 11.615], [0.292, 8.102, 9.55], [8.6, 6.698, 9.729], [1.1, 0.208, 9.827], [6.413, 5.13, 9.998], [8.392, 9.777, 11.442], [4.128, 7.718, 10.936], [8.875, 8.168, 7.553], [4.966, 9.235, 8.496], [0.256, 5.11, 7.872], [4.942, 6.515, 11.706], [0.09, 3.881, 10.466], [3.306, 9.262, 6.006], [0.936, 7.766, 11.011], [5.203, 10.438, 9.56], [8.444, 2.309, 6.059], [2.681, 5.322, 23.094], [2.74, 1.462, 19.306], [2.677, 0.073, 23.097], [4.294, 7.005, 17.409], [6.178, 7.762, 23.153], [9.576, 5.66, 14.262], [4.426, 0.112, 21.143], [4.608, 4.231, 17.547], [9.679, 3.951, 21.623], [4.429, 1.365, 22.727], [0.93, 6.614, 22.725], [9.404, 2.884, 17.636], [7.928, 6.615, 22.725], [7.701, 1.611, 17.413], [0.927, 5.507, 18.647], [9.551, 1.458, 19.144], [7.928, 0.115, 21.142], [0.929, 1.364, 22.726], [0.897, 0.558, 19.065], [2.679, 7.763, 23.157], [7.91, 9.26, 17.58], [0.93, 2.836, 21.337], [0.925, 0.114, 21.141], [2.679, 2.514, 23.155], [9.677, 5.319, 23.095], [7.926, 5.364, 21.14], [9.478, 6.777, 18.774], [2.692, 8.222, 17.947], [6.177, 5.321, 23.095], [9.679, 2.51, 23.148], [2.637, 6.692, 19.252], [2.681, 9.201, 21.628], [9.907, 8.426, 17.652], [6.178, 0.072, 23.097], [6.178, 3.951, 21.624], [2.047, 4.623, 16.94], [9.702, 4.19, 19.462], [8.004, 5.452, 19.072], [4.439, 0.303, 19.029], [7.928, 8.088, 21.337], [6.179, 9.201, 21.627], [9.679, 7.759, 23.148], [6.179, 2.513, 23.152], [7.877, 0.223, 19.024], [4.426, 5.362, 21.138], [10.123, 4.804, 17.138], [6.372, 6.672, 18.791], [2.757, -1.059, 19.523], [6.149, 4.228, 19.57], [4.428, 2.836, 21.338], [4.428, 6.613, 22.725], [9.715, -1.0, 19.455], [1.048, -0.799, 17.57], [7.929, 1.365, 22.726], [6.041, 8.236, 17.545], [6.138, 2.867, 18.034], [4.429, 8.086, 21.338], [2.668, 4.195, 19.434], [2.848, 2.949, 17.863], [4.446, 5.632, 18.976], [9.68, 9.201, 21.625], [0.932, 8.087, 21.338], [2.679, 3.95, 21.625], [7.928, 2.837, 21.336], [4.391, -1.01, 17.432], [9.558, 8.375, 15.657], [6.16, 1.446, 19.437], [6.652, 7.571, 15.723], [0.951, 2.198, 17.671], [9.679, 0.069, 23.098], [0.928, 5.362, 21.14], [9.718, 2.727, 15.623], [0.478, 4.33, 15.274], [7.68, 4.17, 17.548], [1.05, 7.152, 17.354], [8.072, 0.582, 14.749], [4.315, 5.517, 14.948], [2.146, 3.197, 14.053], [6.11, -1.09, 19.425], [4.491, 1.729, 17.454], [8.366, 7.296, 14.422]]}, "run_times": ["melt and quench of 2 cells with the learned potential PET-MAD, 64 runs (153 atoms): 3,071 to 5,132 s each on 4 vCPUs (AMD EPYC, Intel Xeon).", "r²SCAN relaxation, 125 runs (153 atoms): 310 to 4,930 s each on 16 vCPUs (AMD EPYC, Intel Xeon).", "HSE06 single point, 4 runs (153 atoms): 398 to 984 s each on 16 vCPUs (AMD EPYC, Intel Xeon).", "r²SCAN relaxation, with no result as it passed its time limit: 21,604 s on 16 vCPUs (AMD EPYC)."]}